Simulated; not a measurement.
{"formula": "Cu2As", "space_group": "P4/nmm", "property": "Bader charges", "method": {"name": "r²SCAN, with Bader's analysis of the density", "program": "our DFT code", "known_error": "In our tests on over 100 crystals, our DFT code's and VASP's mean charges of an element differed by 0.01 e in the median, and by about 0.3 e at most, in perchlorates, where our DFT code's match a calculation with all the electrons."}, "notes": ["Sites are numbered by element in the order of the structure's list, and are given only where an element's atoms differ by 0.05 e or more.", "A Bader charge is not an oxidation state: in a salt it's usually smaller, and in an alloy it also counts how the atoms share the space.", "Our own script averages the atoms' charges, and gives any maximum of the density on a bond between two like atoms of a non-metal or metalloid to those atoms.", "Electrons between the atoms, as in an electride, count as an atom's unless the density has a maximum there."], "structure": {"origin_choice": 2, "cell": {"a": 3.785, "c": 5.855}, "sites": [["Cu", "2a", 0.75, 0.25, 0], ["Cu", "2c", 0.25, 0.25, 0.3007], ["As", "2c", 0.25, 0.25, 0.7145]], "relaxed_in": "r²SCAN", "starting_structure": "a measured one from the Crystallography Open Database"}, "values": {"mean_charges_e": {"Cu": 0.21, "As": -0.42}, "charges_of_unlike_sites_e": {"Cu1": 0.17, "Cu2": 0.26}, "mean_basin_volumes_Å3": {"Cu": 11.6, "As": 18.8}}, "ground_state": {"method": "r²SCAN", "program": "our DFT code", "energy_above_hull_meV_per_atom": 16, "magnetic_order": "none"}, "run_times": {"this_property": ["Our DFT code, r²SCAN single point with Bader charges (6 atoms, 972 k-points): 15 s on 4 vCPUs (AMD EPYC)."]}}